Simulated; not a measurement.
{"formula": "BaWO4", "space_group": "I4_1/a", "property": "point defect", "of": {"defect": "Ta on W's site"}, "method": {"name": "HSE06 supercell at one k-point, with the atoms held where r²SCAN left them after a search in PBEsol, and corrected for its size", "program": "VASP 6.6.1, with our DFT code for the band gap and the permittivities, and pydefect 0.10.1 for the correction", "known_error": "Only two deep acceptors' levels were checked, which were 0.06 and 0.13 eV deeper than measured; it binds localised holes less deeply than our study in r²SCAN, by up to 2 eV in the widest gaps."}, "notes": ["Charges from +3 to −1 were calculated, in a supercell of 60 atoms whose images lie 10.9 Å apart. There, at one mean-value k-point, away from Γ, VASP relaxed 17 defect structures with PBEsol, and then, with r²SCAN, the best at each charge that the defect held. A relaxation stops, often at its first step in the second functional, once it is predicted to gain under 4 meV more in the first or 8 meV in the second, and that gain is counted. One that runs out of steps may have up to 50 meV left. The size correction (after Kumagai and Oba) uses a static permittivity of 7.6 to 9.2 by axis.", "Where Ta has a partly filled d or f shell, its levels are less sure, since its structures and spins are r²SCAN's, and a hybrid too can misplace such a shell.", "This Ta has no valence electron left to give once the defect's charge is −1, so at +1 the further holes are on the host's atoms, some of which may have formed a new bond. Only the nearest neighbours are listed, so longer bonds may be left out.", "In such a compound of W, HSE06's gap may be too wide as well as too narrow, and the levels' depths err with it.", "The remaining notes are on the crystal's structure and ground state.", "In a wide-gap oxide of Ti, V, Nb, Ta, Mo or W, the gap in r²SCAN is typically 0 to 15% below the measured edge of absorption, by our tests."], "caution": "Some of these results are doubtful; see the notes after them.", "structure": {"origin_choice": 2, "cell": {"a": 5.644, "c": 12.683}, "sites": [["Ba", "4a", 0, 0.25, 0.125], ["W", "4b", 0, 0.25, 0.625], ["O", "16f", 0.125, 0.0197, 0.7036]], "relaxed_in": "r²SCAN", "starting_structure": "a calculated one from the Materials Project"}, "values": {"host_band_gap_eV": 6.32, "stable_charges": [1, -1], "further_charges_may_be_stable": true, "transition_levels": [{"charges": "+1/-1", "above_valence_band_eV": 1.66, "below_conduction_band_eV": 4.65}]}, "ground_state": {"method": "r²SCAN", "program": "our DFT code", "energy_above_hull_meV_per_atom": 0, "magnetic_order": "none"}, "notes_on_the_results": {"notes": ["VASP then ran HSE06 on five of the defect's structures and on the perfect cell, with the atoms held. Those are the states that were stable in r²SCAN or might become so, and the hybrid hasn't tested any other charge. The valence-band top is the perfect cell's highest level, moved by r²SCAN's step from its k-point to the true top, and the gap of 6.3 eV is HSE06's by our DFT code. These values leave out spin–orbit coupling, which narrows the ground state's gap by 0.05 eV.", "A charge of +2 isn't counted, since in r²SCAN the last carrier at +2 lies on the host, and is repelled by the defect.", "As the Fermi level rises through the gap, the defect's charge seems to go from +2 to +1, then −1. (+2/+1) isn't settled, and came out 0.49 eV above the valence-band top and 5.83 eV below the conduction-band bottom. (+1/−1) lies 1.66 eV above the valence-band top and 4.65 eV below the conduction-band bottom. It takes more than one electron at once (negative U), and there the charge 0 lies 0.31 eV higher.", "Counting from the valence-band top, the study from r²SCAN's energies, in the same gap, has (+2/+1) at 0.60 eV; (+1/0) unsettled at 1.17 eV; (0/−1) at 1.86 eV. That study's energy at a charge of 0 isn't plain r²SCAN's, whose self-interaction tends to spread a carrier. The trapped hole's energy is taken from its orbital, as calculated in the same structure without that carrier. Not all of that study's levels are settled.", "At a charge of −1, it has 4 O at 1.86 Å, where W had 4 O at 1.78 Å. At a charge of +1, it has 5 O at 1.81 to 2.04 Å, where W had 4 O at 1.78 Å, and lies 0.8 Å off the site, and one O atom has moved 1.4 Å off its site. At a charge of +2, with one unpaired electron and 87% of the atoms' spin on two O, it has 5 O at 1.78 to 2.11 Å, where W had 4 O at 1.78 Å, and lies 0.9 Å off the site, and one O atom has moved 1.6 Å off its site.", "At a charge of +2, HSE06 leaves a force of 2.0 eV/Å, net of any in the perfect cell, on an atom, so that state might gain up to some tenths of an eV by relaxing. With self-interaction taken out, the study in r²SCAN traps a hole 1.86 eV from the valence-band top, at a charge of 0. Methods can differ by half an eV or more on such a carrier, even on one structure.", "The remaining notes are on the crystal's structure and ground state.", "The crystal's relaxation began in space group C2/c with 12 atoms in the primitive cell, and ended within 0.03 Å of the higher symmetry of space group I4_1/a."]}, "run_times": {"this_property": ["Our DFT code, r²SCAN single point, 2 runs (12 atoms): 8 s (45 k-points) and 17 s (180 k-points) on 4 vCPUs (AMD EPYC).", "Our DFT code, HSE06 single point with band energies (12 atoms, 32 k-points, bands at 6 k-points): 72 s on 16 vCPUs (AMD EPYC).", "Our DFT code, r²SCAN single point with band energies (12 atoms, 112 k-points, bands at 4 k-points): 10 s on 4 vCPUs (AMD EPYC).", "Our DFT code, r²SCAN DFPT Γ-point phonons, permittivity and Born charges with their ground state (12 atoms, 45 k-points, further k-points of its own for the field's response): 12 s on 16 vCPUs (AMD EPYC).", "pydefect, finite-size charge corrections, 26 runs: 2 to 4 s each on 4 vCPUs (AMD EPYC), summing to 68 s.", "Its runs, timed or not, include those on the perfect crystal, and the semilocal search for the defect's structures."]}}